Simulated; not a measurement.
{"material": "Zn₀.₁₈₇₅Cd₀.₀₆₂₅Mg₀.₇₅Te/InSb on InSb(110)", "family": "junctions between semiconductors of different families", "design": {"substrate": "InSb", "face": "110", "first": "Zn0.1875Cd0.0625Mg0.75Te", "second": "InSb"}, "junction": "Zn₀.₁₈₇₅Cd₀.₀₆₂₅Mg₀.₇₅Te/InSb on InSb(110)", "substrate": "InSb", "face": "110", "method": "VASP. Each layer is strained to the substrate's lattice and relaxed in r²SCAN+rVV10. Its band edges are HSE06's, plus the shift that spin–orbit coupling gives the valence edge in r²SCAN. A superlattice of the two, relaxed in r²SCAN, lines them up. An alloy's conduction edge is the centre of its lowest unfolded valley. Its valence edge comes from the centre of its cell's three top levels, split again by the standard three-band formula, with its parents' calculated splitting under this strain and the cell's own strength of spin–orbit coupling.", "check_against_measurements": {"summary": "Against 14 measured junctions between families, the barrier for holes missed by 0.38 eV on average and by up to 0.75. Ten have germanium or its tin alloy as one side, six of them from one laboratory, and all ten steps came out too large in size. Only two join a III–V to a II–VI, and both came out about 0.2 eV too small. The other two, with silicon and copper chloride, came out 0.6 eV too small, and silicon-rich layers were left out of these rules after that was seen. Ten were measured on (001), where the offset depends on the interface's make-up, and all were calculated on (110). Barriers for electrons missed by 0.34 on average, their changes were no better than predicting none, and the gaps weren't scored.", "properties": {"barrier for holes": {"bar": "missed, with values 0.38 eV off on average against a bar of 0.34, though its error in a change is 0.17 where predicting no change has 0.49", "least_change_taken_as_resolved": "0.65 eV"}}, "failed": {"barrier for electrons": "an error in a change of 0.34 eV, against a bar of 0.17 and 0.33 for predicting no change"}}, "limits": "The atoms are at rest and the interfaces abrupt. Each layer is taken as coherent and uniform, whether or not it could be grown so. This method's gaps are mostly too small, by up to about 0.3 eV in cubic III–V compounds, 0.5 in cubic II–VI ones and 0.9 in ZnO, so it can close a narrow gap that is really open. Real interfaces between families mix and dope each other, which is left out. Against the centre of the top levels in cells of 256 atoms, in r²SCAN without spin–orbit coupling, an alloy's valence edge was mostly within 0.04 eV, but up to 0.12 too low in alloys of very unlike anions, whose highest, partly localised level lay up to 0.18 above it. The small cell also mixes the valleys, so the conduction edge can lie 0.3 eV above the cell's lowest level, and is then uncertain by about 0.1.", "definition": "A barrier is the step in energy that a carrier meets in passing from the first layer into the second, as the mean of the superlattice's two interfaces. For electrons it is the second layer's conduction edge less the first's, and for holes the first layer's valence edge less the second's.", "barriers_eV": {"HSE06": {"electrons": -1.082, "holes": -1.194}, "HSE06 with spin–orbit coupling": {"electrons": -1.082, "holes": -1.226}}, "alignment_as_calculated": "of type I, with both carriers in the second layer", "first_layer": {"material": "Zn0.1875Cd0.0625Mg0.75Te", "cell": "one special quasirandom structure of 32 atoms", "unstrained_a_by_Vegards_law_A": 6.388, "mean_strain_in_plane_percent": 2.18, "strain_along_growth_axis_percent": -1.83, "mean_tensile_stress_in_plane_GPa": 1.5, "mean_bond_lengths_A": {"Cd–Te": 2.853, "Mg–Te": 2.812, "Zn–Te": 2.69}, "band_gap_eV": {"HSE06": 2.584, "HSE06 with spin–orbit coupling": 2.385}, "HSE06_valleys_above_conduction_edge_eV": {"Γ": [0.0], "X": [0.67, 0.69, 0.65], "L": [0.72, 0.72, 0.93, 0.93], "Δ": [0.79, 0.81, 0.77]}, "splitting_of_top_two_valence_bands_from_its_parents_under_this_strain_eV": 0.156, "small_cells_own_highest_level_above_the_valence_edge_eV": -0.001, "structure_before_relaxing": {"cell_A": [[9.231, 0.0, 0.0], [0.0, 13.054, 0.0], [0.0, 0.0, 8.918]], "symbols": ["Zn", "Te", "Mg", "Te", "Mg", "Te", "Mg", "Te", "Zn", "Te", "Mg", "Te", "Mg", "Te", "Mg", "Te", "Mg", "Te", "Mg", "Te", "Mg", "Te", "Zn", "Te", "Cd", "Te", "Mg", "Te", "Mg", "Te", "Mg", "Te"], "positions_A": [[0.0, 0.0, 1.115], [0.0, 1.632, 3.344], [2.308, 3.264, 3.344], [2.308, 4.895, 1.115], [0.0, 0.0, 5.574], [0.0, 1.632, 7.803], [2.308, 3.264, 7.803], [2.308, 4.895, 5.574], [0.0, 6.527, 1.115], [0.0, 8.159, 3.344], [2.308, 9.79, 3.344], [2.308, 11.422, 1.115], [0.0, 6.527, 5.574], [0.0, 8.159, 7.803], [2.308, 9.79, 7.803], [2.308, 11.422, 5.574], [4.615, 0.0, 1.115], [4.615, 1.632, 3.344], [6.923, 3.264, 3.344], [6.923, 4.895, 1.115], [4.615, 0.0, 5.574], [4.615, 1.632, 7.803], [6.923, 3.264, 7.803], [6.923, 4.895, 5.574], [4.615, 6.527, 1.115], [4.615, 8.159, 3.344], [6.923, 9.79, 3.344], [6.923, 11.422, 1.115], [4.615, 6.527, 5.574], [4.615, 8.159, 7.803], [6.923, 9.79, 7.803], [6.923, 11.422, 5.574]]}, "structure_after_relaxing": {"cell_A": [[9.231, 0.0, 0.0], [0.0, 13.054, 0.0], [0.0, 0.0, 8.869]], "symbols": ["Zn", "Te", "Mg", "Te", "Mg", "Te", "Mg", "Te", "Zn", "Te", "Mg", "Te", "Mg", "Te", "Mg", "Te", "Mg", "Te", "Mg", "Te", "Mg", "Te", "Zn", "Te", "Cd", "Te", "Mg", "Te", "Mg", "Te", "Mg", "Te"], "positions_A": [[-0.03, 0.03, 1.09], [-0.0, 1.589, 3.255], [2.29, 3.223, 3.295], [2.197, 4.964, 1.104], [-0.007, -0.005, 5.556], [-0.082, 1.659, 7.827], [2.294, 3.22, 7.789], [2.32, 4.875, 5.544], [-0.02, 6.496, 1.092], [-0.005, 8.064, 3.265], [2.255, 9.783, 3.283], [2.208, 11.558, 1.094], [-0.003, 6.429, 5.568], [-0.005, 8.101, 7.825], [2.257, 9.789, 7.793], [2.303, 11.454, 5.545], [4.629, 0.005, 1.083], [4.613, 1.663, 3.316], [6.939, 3.219, 3.299], [7.023, 4.903, 1.044], [4.631, 0.006, 5.569], [4.717, 1.752, 7.774], [6.963, 3.261, 7.797], [6.926, 4.814, 5.614], [4.624, 6.482, 1.09], [4.61, 8.206, 3.348], [6.965, 9.746, 3.297], [7.01, 11.519, 1.117], [4.629, 6.481, 5.568], [4.614, 8.244, 7.74], [6.966, 9.793, 7.788], [6.935, 11.432, 5.532]]}}, "second_layer": {"material": "InSb", "cell": "four atoms", "unstrained_a_by_Vegards_law_A": 6.527, "mean_strain_in_plane_percent": 0.0, "strain_along_growth_axis_percent": 0.0, "mean_tensile_stress_in_plane_GPa": 0.0, "mean_bond_lengths_A": {"In–Sb": 2.826}, "band_gap_eV": {"HSE06": 0.308, "HSE06 with spin–orbit coupling": 0.077}, "HSE06_valleys_above_conduction_edge_eV": {"Γ": [-0.0], "L": [0.74, 0.74, 0.74, 0.74], "Δ": [1.42, 1.42, 1.42], "X": [1.55, 1.55, 1.55]}, "r2SCAN_splitting_of_top_two_valence_bands_eV": 0.0, "structure_before_relaxing": {"cell_A": [[4.615, 0.0, 0.0], [0.0, 6.527, 0.0], [0.0, 0.0, 4.615]], "symbols": ["In", "Sb", "In", "Sb"], "positions_A": [[0.0, 0.0, 1.154], [0.0, 1.632, 3.461], [2.308, 3.264, 3.461], [2.308, 4.895, 1.154]]}, "structure_after_relaxing": {"cell_A": [[4.615, 0.0, 0.0], [0.0, 6.527, 0.0], [0.0, 0.0, 4.615]], "symbols": ["In", "Sb", "In", "Sb"], "positions_A": [[0.0, 0.0, 1.154], [0.0, 1.632, 3.461], [2.308, 3.264, 3.461], [2.308, 4.895, 1.154]]}}, "superlattice_before_relaxing": {"cell_A": [[9.231, 0.0, 0.0], [0.0, 13.054, 0.0], [0.0, 0.0, 36.199]], "symbols": ["Zn", "Te", "Mg", "Te", "Mg", "Te", "Mg", "Te", "Zn", "Te", "Mg", "Te", "Mg", "Te", "Mg", "Te", "Mg", "Te", "Mg", "Te", "Mg", "Te", "Zn", "Te", "Cd", "Te", "Mg", "Te", "Mg", "Te", "Mg", "Te", "Zn", "Te", "Mg", "Te", "Mg", "Te", "Mg", "Te", "Zn", "Te", "Mg", "Te", "Mg", "Te", "Mg", "Te", "Mg", "Te", "Mg", "Te", "Mg", "Te", "Zn", "Te", "Cd", "Te", "Mg", "Te", "Mg", "Te", "Mg", "Te", "In", "Sb", "In", "Sb", "In", "Sb", "In", "Sb", "In", "Sb", "In", "Sb", "In", "Sb", "In", "Sb", "In", "Sb", "In", "Sb", "In", "Sb", "In", "Sb", "In", "Sb", "In", "Sb", "In", "Sb", "In", "Sb", "In", "Sb", "In", "Sb", "In", "Sb", "In", "Sb", "In", "Sb", "In", "Sb", "In", "Sb", "In", "Sb", "In", "Sb", "In", "Sb", "In", "Sb", "In", "Sb", "In", "Sb", "In", "Sb", "In", "Sb", "In", "Sb"], "positions_A": [[9.201, 0.03, 1.09], [9.23, 1.589, 3.255], [2.29, 3.223, 3.295], [2.197, 4.964, 1.104], [9.223, 13.049, 5.556], [9.148, 1.659, 7.827], [2.294, 3.22, 7.789], [2.32, 4.875, 5.544], [9.211, 6.496, 1.092], [9.225, 8.064, 3.265], [2.255, 9.783, 3.283], [2.208, 11.558, 1.094], [9.228, 6.429, 5.568], [9.226, 8.101, 7.825], [2.257, 9.789, 7.793], [2.303, 11.454, 5.545], [4.629, 0.005, 1.083], [4.613, 1.663, 3.316], [6.939, 3.219, 3.299], [7.023, 4.903, 1.044], [4.631, 0.006, 5.569], [4.717, 1.752, 7.774], [6.963, 3.261, 7.797], [6.926, 4.814, 5.614], [4.624, 6.482, 1.09], [4.61, 8.206, 3.348], [6.965, 9.746, 3.297], [7.01, 11.519, 1.117], [4.629, 6.481, 5.568], [4.614, 8.244, 7.74], [6.966, 9.793, 7.788], [6.935, 11.432, 5.532], [9.201, 0.03, 9.959], [9.23, 1.589, 12.124], [2.29, 3.223, 12.164], [2.197, 4.964, 9.973], [9.223, 13.049, 14.425], [9.148, 1.659, 16.696], [2.294, 3.22, 16.658], [2.32, 4.875, 14.413], [9.211, 6.496, 9.961], [9.225, 8.064, 12.134], [2.255, 9.783, 12.152], [2.208, 11.558, 9.963], [9.228, 6.429, 14.437], [9.226, 8.101, 16.694], [2.257, 9.789, 16.662], [2.303, 11.454, 14.414], [4.629, 0.005, 9.952], [4.613, 1.663, 12.185], [6.939, 3.219, 12.168], [7.023, 4.903, 9.913], [4.631, 0.006, 14.438], [4.717, 1.752, 16.643], [6.963, 3.261, 16.666], [6.926, 4.814, 14.483], [4.624, 6.482, 9.959], [4.61, 8.206, 12.217], [6.965, 9.746, 12.166], [7.01, 11.519, 9.986], [4.629, 6.481, 14.437], [4.614, 8.244, 16.609], [6.966, 9.793, 16.657], [6.935, 11.432, 14.401], [0.0, 0.0, 18.892], [0.0, 1.632, 21.199], [2.308, 3.264, 21.199], [2.308, 4.895, 18.892], [0.0, 0.0, 23.507], [0.0, 1.632, 25.815], [2.308, 3.264, 25.815], [2.308, 4.895, 23.507], [0.0, 0.0, 28.122], [0.0, 1.632, 30.43], [2.308, 3.264, 30.43], [2.308, 4.895, 28.122], [0.0, 0.0, 32.738], [0.0, 1.632, 35.045], [2.308, 3.264, 35.045], [2.308, 4.895, 32.738], [0.0, 6.527, 18.892], [0.0, 8.159, 21.199], [2.308, 9.79, 21.199], [2.308, 11.422, 18.892], [0.0, 6.527, 23.507], [0.0, 8.159, 25.815], [2.308, 9.79, 25.815], [2.308, 11.422, 23.507], [0.0, 6.527, 28.122], [0.0, 8.159, 30.43], [2.308, 9.79, 30.43], [2.308, 11.422, 28.122], [0.0, 6.527, 32.738], [0.0, 8.159, 35.045], [2.308, 9.79, 35.045], [2.308, 11.422, 32.738], [4.615, 0.0, 18.892], [4.615, 1.632, 21.199], [6.923, 3.264, 21.199], [6.923, 4.895, 18.892], [4.615, 0.0, 23.507], [4.615, 1.632, 25.815], [6.923, 3.264, 25.815], [6.923, 4.895, 23.507], [4.615, 0.0, 28.122], [4.615, 1.632, 30.43], [6.923, 3.264, 30.43], [6.923, 4.895, 28.122], [4.615, 0.0, 32.738], [4.615, 1.632, 35.045], [6.923, 3.264, 35.045], [6.923, 4.895, 32.738], [4.615, 6.527, 18.892], [4.615, 8.159, 21.199], [6.923, 9.79, 21.199], [6.923, 11.422, 18.892], [4.615, 6.527, 23.507], [4.615, 8.159, 25.815], [6.923, 9.79, 25.815], [6.923, 11.422, 23.507], [4.615, 6.527, 28.122], [4.615, 8.159, 30.43], [6.923, 9.79, 30.43], [6.923, 11.422, 28.122], [4.615, 6.527, 32.738], [4.615, 8.159, 35.045], [6.923, 9.79, 35.045], [6.923, 11.422, 32.738]]}, "superlattice_after_relaxing": {"cell_A": [[9.231, 0.0, 0.0], [0.0, 13.054, 0.0], [0.0, 0.0, 36.199]], "symbols": ["Zn", "Te", "Mg", "Te", "Mg", "Te", "Mg", "Te", "Zn", "Te", "Mg", "Te", "Mg", "Te", "Mg", "Te", "Mg", "Te", "Mg", "Te", "Mg", "Te", "Zn", "Te", "Cd", "Te", "Mg", "Te", "Mg", "Te", "Mg", "Te", "Zn", "Te", "Mg", "Te", "Mg", "Te", "Mg", "Te", "Zn", "Te", "Mg", "Te", "Mg", "Te", "Mg", "Te", "Mg", "Te", "Mg", "Te", "Mg", "Te", "Zn", "Te", "Cd", "Te", "Mg", "Te", "Mg", "Te", "Mg", "Te", "In", "Sb", "In", "Sb", "In", "Sb", "In", "Sb", "In", "Sb", "In", "Sb", "In", "Sb", "In", "Sb", "In", "Sb", "In", "Sb", "In", "Sb", "In", "Sb", "In", "Sb", "In", "Sb", "In", "Sb", "In", "Sb", "In", "Sb", "In", "Sb", "In", "Sb", "In", "Sb", "In", "Sb", "In", "Sb", "In", "Sb", "In", "Sb", "In", "Sb", "In", "Sb", "In", "Sb", "In", "Sb", "In", "Sb", "In", "Sb", "In", "Sb", "In", "Sb"], "positions_A": [[9.214, 0.0, 1.054], [9.227, 1.52, 3.267], [2.272, 3.165, 3.278], [2.19, 4.937, 1.106], [9.21, 12.987, 5.565], [9.147, 1.605, 7.823], [2.281, 3.182, 7.766], [2.307, 4.83, 5.519], [9.212, 6.516, 1.06], [9.223, 8.033, 3.286], [2.265, 9.699, 3.32], [2.2, 11.465, 1.126], [9.22, 6.398, 5.562], [9.227, 8.054, 7.819], [2.265, 9.729, 7.778], [2.302, 11.411, 5.546], [4.604, -0.084, 1.121], [4.61, 1.614, 3.33], [6.951, 3.159, 3.322], [7.018, 4.929, 1.136], [4.633, -0.043, 5.578], [4.701, 1.702, 7.781], [6.956, 3.206, 7.789], [6.93, 4.768, 5.618], [4.607, 6.507, 1.054], [4.612, 8.155, 3.382], [6.955, 9.69, 3.294], [7.009, 11.467, 1.114], [4.63, 6.416, 5.57], [4.61, 8.177, 7.74], [6.957, 9.72, 7.772], [6.925, 11.376, 5.525], [9.203, -0.031, 9.953], [9.228, 1.523, 12.121], [2.274, 3.175, 12.141], [2.193, 4.909, 9.956], [9.212, 12.973, 14.413], [9.148, 1.673, 16.618], [2.321, 3.173, 16.622], [2.309, 4.831, 14.378], [9.207, 6.44, 9.952], [9.219, 8.032, 12.106], [2.262, 9.727, 12.131], [2.216, 11.496, 9.948], [9.217, 6.387, 14.384], [9.237, 8.114, 16.596], [2.313, 9.725, 16.613], [2.307, 11.4, 14.382], [4.626, -0.048, 9.96], [4.609, 1.618, 12.191], [6.948, 3.162, 12.159], [7.022, 4.844, 9.912], [4.637, -0.069, 14.421], [4.724, 1.672, 16.632], [6.942, 3.258, 16.689], [6.929, 4.765, 14.453], [4.624, 6.425, 9.968], [4.611, 8.158, 12.225], [6.954, 9.709, 12.132], [7.0, 11.465, 9.956], [4.634, 6.395, 14.404], [4.619, 8.111, 16.62], [6.927, 9.715, 16.626], [6.927, 11.365, 14.379], [-0.006, -0.005, 18.997], [0.012, 1.718, 21.223], [2.314, 3.365, 21.202], [2.315, 4.877, 18.833], [0.01, 0.059, 23.514], [0.005, 1.694, 25.823], [2.31, 3.329, 25.826], [2.313, 4.969, 23.525], [0.002, 0.069, 28.139], [0.001, 1.703, 30.449], [2.313, 3.33, 30.443], [2.31, 4.96, 28.134], [-0.003, 0.085, 32.767], [-0.005, 1.586, 35.154], [2.283, 3.236, 34.973], [2.302, 4.967, 32.748], [0.005, 6.47, 18.993], [0.004, 8.24, 21.193], [2.314, 9.893, 21.15], [2.315, 11.459, 18.805], [0.007, 6.604, 23.505], [0.003, 8.222, 25.826], [2.31, 9.856, 25.821], [2.313, 11.473, 23.502], [0.001, 6.592, 28.138], [0.0, 8.224, 30.452], [2.312, 9.856, 30.441], [2.309, 11.488, 28.131], [-0.003, 6.607, 32.772], [-0.007, 8.109, 35.162], [2.261, 9.78, 34.974], [2.304, 11.503, 32.743], [4.638, -0.006, 19.001], [4.617, 1.719, 21.225], [6.93, 3.344, 21.18], [6.931, 4.845, 18.789], [4.617, 0.06, 23.515], [4.619, 1.697, 25.821], [6.929, 3.331, 25.809], [6.929, 4.968, 23.498], [4.618, 0.065, 28.13], [4.615, 1.688, 30.444], [6.918, 3.33, 30.443], [6.926, 4.956, 28.127], [4.612, 0.105, 32.789], [4.609, 1.656, 35.141], [6.936, 3.236, 34.985], [6.923, 4.966, 32.754], [4.625, 6.467, 19.003], [4.626, 8.241, 21.196], [6.93, 9.89, 21.187], [6.931, 11.428, 18.833], [4.62, 6.604, 23.504], [4.621, 8.227, 25.818], [6.929, 9.858, 25.828], [6.929, 11.485, 23.519], [4.619, 6.588, 28.119], [4.616, 8.214, 30.43], [6.919, 9.855, 30.442], [6.926, 11.488, 28.136], [4.613, 6.612, 32.761], [4.611, 8.224, 35.072], [6.958, 9.78, 34.964], [6.921, 11.506, 32.739]]}, "run_times": ["r²SCAN+rVV10 relaxation of a strained layer in VASP, 2 runs (4 to 32 atoms): 134 to 7,369 s each on 16 vCPUs (AMD EPYC).", "r²SCAN and HSE06 levels of a strained layer in VASP, 2 runs (4 to 32 atoms): 279 to 1,942 s each on 16 vCPUs (AMD EPYC).", "r²SCAN levels of a strained layer, without and with spin–orbit coupling, in VASP, 2 runs (4 to 32 atoms): 91 to 1,119 s each on 16 vCPUs (AMD EPYC).", "r²SCAN relaxation of the superlattice in VASP (128 atoms): 4,712 s on 60 vCPUs (AMD EPYC)."]}